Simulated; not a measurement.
{"formula": "SrCuSb", "space_group": "P6_3/mmc", "property": "point defect", "of": {"defect": "interstitial Sb"}, "method": {"name": "r²SCAN+rVV10 supercell at one k-point, searched from several starting structures in PBEsol, corrected for its size, and set against HSE06's band edges", "program": "VASP 6.6.1, with our DFT code for the band edges and the permittivity, and pydefect 0.10.1 for the correction", "known_error": "This sort of defect wasn't checked systematically, but donors' levels deeper than 0.1 eV were 0.4 eV from measured ones on average, and anion vacancies' 0.6 eV; formation energies were 0.5 eV off for Schottky and Frenkel pairs, nearly all in halides, and a like calculation of neutral oxygen vacancies was 0.8 eV off; those tests had no host whose gap r²SCAN closes."}, "caution": "Some of these results are doubtful; see the notes after them.", "structure": {"cell": {"a": 4.494, "c": 8.806}, "sites": [["Sr", "2a", 0, 0, 0], ["Cu", "2c", "1/3", "2/3", 0.25], ["Sb", "2d", "1/3", "2/3", 0.75]], "relaxed_in": "r²SCAN+rVV10", "starting_structure": "a calculated one from the Materials Project"}, "values": {"host_band_gap_eV": 0.4, "stable_charges": [0, -1], "further_charges_may_be_stable": true, "transition_levels": [{"charges": "0/-1", "above_valence_band_eV": 0.01, "below_conduction_band_eV": 0.4, "kind": "shallow acceptor"}], "formation_energy_with_fermi_level_at_valence_band_top_eV": {"0": 2.17, "-1": 2.18, "-2": 2.69, "-3": 3.41}, "formation_energy_with_fermi_level_in_mid_gap_eV": 1.98, "growth_for_these_energies": {"favours_the_defect": "most", "chemical_potentials_from_elements_at_0_K_eV": {"Sb": 0.0}, "in_equilibrium_with": ["elemental Sb"]}, "opposite_growth": {"chemical_potentials_from_elements_at_0_K_eV": {"Sb": -1.14}, "in_equilibrium_with": ["elemental Cu", "solid Sr₄Sb₃ from OQMD"], "adds_to_formation_energy_eV": 1.14}}, "ground_state": {"method": "r²SCAN+rVV10", "program": "our DFT code", "energy_above_hull_meV_per_atom": 0, "magnetic_order": "none"}, "notes_on_the_results": {"notes": ["Charges from −1 to −3 were calculated, in a supercell of 48 atoms whose images lie 11.8 Å apart. There, at one mean-value k-point, away from Γ, VASP relaxed nine defect structures with PBEsol, and then, with r²SCAN+rVV10, the best at each charge that the defect held. A relaxation stops, often at its first step in the second functional, once it is predicted to gain under 4 meV more in the first or 8 meV in the second, and that gain is counted. One that runs out of steps may have up to 50 meV left. The size correction (after Kumagai and Oba) uses a static permittivity of 16.2 to 18.4 by axis. That permittivity may not be converged.", "Aligned by the mean electrostatic potential, HSE06's valence-band top lies 0.24 eV below r²SCAN+rVV10's, and its conduction-band bottom 0.13 eV above r²SCAN+rVV10's, whose gap is 0.03 eV with the supercell's settings. Since its bands meet or nearly do, r²SCAN+rVV10's edges needn't be the same states as HSE06's, so whatever rests on them is rough. Spin–orbit coupling is left out, and may narrow that gap by up to a few tenths of an eV. Unless it is said below, a deep level stays put while those edges move, so its depth changes by that edge's shift.", "The level (0/−1) is shallow: no supercell had that charge, and a hydrogen-like model with a calculated band mass of 0.18 free-electron masses binds it by under 0.01 eV.", "At a charge of −1, it has 4 Cu at 2.70 to 2.84 Å, 1 Sb at 2.74 Å and 3 Sr at 2.98 to 3.03 Å, and one Sb atom has moved 1.4 Å away from it.", "At a charge of −3 it or the atoms near it can rearrange, but the best such structure that was found misses being stable by 0.42 eV where it comes nearest: it has 4 Cu at 2.71 Å, 1 Sb at 2.90 Å and 3 Sr at 2.98 Å, and one Sb atom has moved 1.5 Å away from it.", "No run was made at a charge of 0, so a deeper state there isn't ruled out. No run was made at a positive charge, since the search stops where PBEsol shows no level of the defect's own for more holes, so such a state isn't ruled out.", "At a charge of −2, where it isn't stable, the last carriers may be the band's own, which only so small a cell holds near the defect. Only its likeliest places were calculated, so a lower one may have been missed. With so narrow a gap in r²SCAN the bands are far from parabolic, so the band mass is rough, and so is a shallow level's depth. Only the nearest neighbours are listed, so longer bonds may be left out.", "The remaining notes are on the crystal's structure and ground state.", "In r²SCAN+rVV10, a gap as narrow as this crystal's is often half the real one, or less.", "Spin–orbit coupling takes the ground state's density of states at the Fermi level from 0.00 to 0.09 per eV per atom."]}, "run_times": {"this_property": ["Our DFT code, r²SCAN single point, 2 runs (6 atoms): 6 s (75 k-points) and 8 s (405 k-points) on 4 vCPUs (AMD EPYC).", "Our DFT code, r²SCAN single point with band energies, 4 runs (6 atoms, 196 k-points): from 8 s (bands at 12 k-points) to 12 s (bands at 77 k-points) on 4 vCPUs (AMD EPYC), summing to 36 s.", "Our DFT code, HSE06 single point with band energies, 2 runs (6 atoms, 108 k-points): 23 s (bands at 1 k-point) and 45 s (bands at 3 k-points) on 16 vCPUs (AMD EPYC).", "Our DFT code, r²SCAN DFPT Γ-point phonons, permittivity and Born charges with their ground state (6 atoms, 405 k-points, 1,372-point k-mesh for the density and further k-points of its own for the field's response): 2.2 min on 16 vCPUs (AMD EPYC).", "pydefect, finite-size charge corrections, 12 runs: 2 to 3 s each on 4 vCPUs, summing to 26 s.", "Its runs, timed or not, include those on the perfect crystal, and any on an element, but not those behind its hull of competing phases."]}}